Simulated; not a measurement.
{"formula": "LaCu2O4", "space_group": "I4_1/a", "property": "band gap and magnetic moments under pressure", "method": {"name": "r²SCAN, from cells of slightly less and more volume with the shape and atoms relaxed, at 0 K", "program": "dft", "known_error": "In our tests of r²SCAN on nine mostly stiff crystals without moments, the gap's dE/d ln V was on average 1.0 eV from the measured one and its dE/dP 7 meV per GPa, though a soft crystal's error per GPa can be many times that, and those tests say nothing of a magnet's slopes."}, "notes": ["The remaining notes are on the crystal's structure and ground state.", "r²SCAN can choose the wrong magnetic order, or give one to a crystal that really has none."], "caution": "Some of these results are doubtful; see the notes after them.", "values": {"gap_slope_with_pressure_meV_per_GPa": -5.7, "gap_slope_with_log_volume_eV": 0.88, "least_direct_gap_slope_with_log_volume_eV": 0.9, "log_moment_slope_with_log_volume": 0.12, "hydrostatic_bulk_modulus_GPa": 152}, "structure": {"origin_choice": 2, "cell": {"a": 5.88, "c": 9.743}, "sites": [["La", "4a", 0, 0.25, 0.125], ["Cu", "8d", 0, 0, 0.5], ["O", "16f", 0.1429, 0.0249, 0.3261]], "relaxed_in": "r²SCAN", "starting_structure": "a calculated one from the Alexandria database"}, "ground_state": {"method": "r²SCAN", "program": "dft", "energy_above_hull_meV_per_atom": 0, "band_gap_eV": 0.41, "magnetic_order": "antiferromagnetic"}, "notes_on_the_results": {"notes": ["With 2% less and more volume (steps of 0.02 in ln V), and the shape and atoms relaxed, in the same magnetic order, the pressure changes by +3.17 and −2.93 GPa, which is a bulk modulus of 152 GPa. Each 1% of volume changes a by 0.43%, as a mean over directions in its plane, and c by 0.14%.", "The r²SCAN gap changes by −18 meV when squeezed and by +17 meV when stretched, so dE/d ln V is 0.88 eV and dE/dP is −5.7 meV per GPa.", "The least direct gap changes by −19 meV when squeezed and by +17 meV when stretched, so its dE/d ln V is 0.90 eV and its dE/dP is −5.9 meV per GPa.", "The integral of the spin density's size, which is 0.15 μB per atom, changes by −0.22% when squeezed and by +0.24% when stretched, so d ln m/d ln V is 0.12.", "A slope of under 1 eV in the volume is within the method's error, so even its sign is unsure.", "The remaining notes are on the crystal's structure and ground state.", "In its magnetic order, a distortion strains the crystal by up to 1.5% and shifts atoms by up to 0.05 Å, which is averaged out in the structure that is given.", "Without a U, the gap in r²SCAN of a compound with moments on an open d shell can be several times too narrow."]}, "run_times": {"this_property": ["r²SCAN relaxation in a fixed cell, 7 runs (28 atoms, 128 k-points, spin-polarised): from 51 s (1 step) to 6.7 min (5 steps) on 16 vCPUs, summing to 22 min.", "r²SCAN single point with band energies, 3 runs (28 atoms, 128 k-points, spin-polarised): from 75 s to 82 s (both of those: bands at 57 k-points) on 16 vCPUs (AMD EPYC), summing to 4.0 min.", "Together these used 6.9 vCPU-hours."]}}